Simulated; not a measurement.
{"formula": "Zr3NbCo8", "space_group": "R3m", "property": "orbital make-up of the electronic states", "method": {"name": "r²SCAN, with Löwdin's projections of the states", "program": "our DFT code", "known_error": "In our tests on 61 crystals, our DFT code and VASP agreed within 0.05 eV on a centre and 1 point on a share nine times in ten, but another choice of orbitals often changes a share by 10 to 60% of itself, and typically moves a centre by 0.1 eV, or by 0.3 for an early metal's d and 0.7 for a metal's p."}, "notes": ["Our DFT code projects the states on free atoms' orbitals, made orthogonal by Löwdin's method, and our own script averages over energy, so counts and shares are approximate.", "A shell's centre is the mean energy of the middle 80% of its filled states, over all its element's atoms, and its marks are the means around their 10% and 90% points. Its count includes its share of the bonds, so a formally empty shell has one too.", "Energies are from the Fermi level, and states are counted down to −12 eV, or −17 for Zr 4d and Nb 4d. A shell may have gaps between its marks, so its centre is a mean and needn't be a level. Weight in a distant band can pull a mark far out, and the centre too.", "Densities of states are of both spins, and are converged to about 5%, except beside narrow peaks and in dips. Those at the Fermi level are averaged over about 0.1 eV, so beside a steep edge they take in its tail.", "The rest of the states lies in shells that aren't named, such as most elements' outer s, or in no orbital, as between the atoms. Most metals' empty p shells aren't projected on, so their neighbours' counts and shares take in part of that weight.", "The remaining notes are on the crystal's structure and ground state.", "r²SCAN puts the magnetic metals Cr, Fe and Co too low in energy beside many of their compounds, so one that has been made can seem unstable, most of all where that element is among its competing phases.", "r²SCAN can give a metal moments that are too large, or that the real one lacks, and can choose the wrong order."], "values": {"filled_shells": {"Zr 4d": {"electrons_per_atom": 3.2, "centre_eV": -2.58, "lower_mark_eV": -4.8, "upper_mark_eV": -0.5}, "Nb 4d": {"electrons_per_atom": 4.4, "centre_eV": -2.27, "lower_mark_eV": -4.7, "upper_mark_eV": -0.2}, "Co 3d": {"electrons_per_atom": 7.8, "centre_eV": -2.51, "lower_mark_eV": -4.2, "upper_mark_eV": -0.8}}, "states_at_the_fermi_level_per_eV_per_atom": 0.78, "mean_states_per_eV_per_atom_in_ranges_from_the_fermi_level": {"−1.5 to 0 eV": 1.0, "−0.3 to 0 eV": 1.07, "0 to 0.3 eV": 0.71, "0 to 1.5 eV": 1.18}, "shares_at_the_fermi_level_percent": {"Co 3d": 47, "Zr 4d": 23, "Nb 4d": 19, "the rest": 11}, "states_at_the_fermi_level_per_eV_per_atom_of_its_element": {"Zr 4d": 0.71, "Nb 4d": 1.75, "Co 3d": 0.55}}, "structure": {"cell": {"a": 4.881, "c": 23.91}, "sites": [["Zr", "3a", 0, 0, 0], ["Zr", "3a", 0, 0, 0.1272], ["Zr", "3a", 0, 0, 0.5068], ["Nb", "3a", 0, 0, 0.6311], ["Co", "3a", 0, 0, 0.3152], ["Co", "3a", 0, 0, 0.8157], ["Co", "9b", 0.1666, 0.8334, 0.8992], ["Co", "9b", 0.1669, 0.8331, 0.3987]], "relaxed_in": "r²SCAN", "starting_structure": "a calculated one, made by putting other elements into a structure from the Materials Project or the Crystallography Open Database and relaxing it with the learned potential PET-OMat"}, "ground_state": {"method": "r²SCAN", "program": "our DFT code", "energy_above_hull_meV_per_atom": 58, "magnetic_order": "ferromagnetic"}, "notes_on_the_results": {"notes": ["Within 1.5 eV of the Fermi level the density of states, per eV and atom and averaged over about 0.1 eV, is highest (1.84) at +0.70 eV. It stays above half of that from +0.33 to +1.28 eV. Within 1.5 eV of the Fermi level it is lowest (0.65) at −0.80 eV."]}, "run_times": {"this_property": ["Our DFT code, r²SCAN single point with density of states (12 atoms, 9×9×9 k-mesh, 16×16×16 k-mesh for the density of states, spin-polarised): 3.2 min on 16 vCPUs (AMD EPYC)."]}}